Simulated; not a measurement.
{"formula": "Ni9Ga2Al", "space_group": "P4/mmm", "property": "magnetocrystalline anisotropy and orbital moments", "method": {"name": "r²SCAN with spin–orbit coupling, in the projected form, by second variation, summed by tetrahedra, without the spins' canting", "program": "dft", "known_error": "On 20 ferromagnetic metals in our tests, given their measured structures and orders, it had the measured easy direction for 16 and the anisotropy constant within a factor of two for 10, but another order can reverse its sign. r²SCAN has no unique form for spins that can tilt. On 60 random magnets with small cells, in the DFT code but with smearing, older PAW data and coarser k-meshes, the spin–orbit part in its multicollinear form, which we trust less, differed from the projected form's by a median of 21%, and had the other sign for 6."}, "notes": ["The anisotropy is for 0 K, and includes the dipolar energy. We haven't tested the orbital moments against measurements.", "An element's sites are numbered as they come in the structure.", "The remaining notes are on the crystal's structure and ground state.", "r²SCAN can give a metal moments that are too large, or that the real one lacks, and can choose the wrong order."], "caution": "Some of these results are doubtful; see the notes after them.", "values": {"anisotropy_constant_MJ_per_m3": -0.011, "anisotropy_energy_meV_per_magnetic_atom": -0.001, "easy_plane_at_right_angles_to": "c", "direction_is_clear_of_the_k_point_error": false, "spin_magnetisation_T": 0.25, "orbital_moments_μB": {"spins along c": {"Ni1": 0.018, "Ni2": 0.022, "Ni3": 0.019, "Ni4": 0.022}, "spins along a": {"Ni1": 0.021, "Ni2": 0.02, "Ni3": 0.023, "Ni4": 0.02}}}, "structure": {"cell": {"a": 3.534, "c": 10.611}, "sites": [["Ni", "1a", 0, 0, 0], ["Ni", "2e", 0, 0.5, 0.5], ["Ni", "2g", 0, 0, 0.3332], ["Ni", "4i", 0, 0.5, 0.166], ["Ga", "2h", 0.5, 0.5, 0.3332], ["Al", "1c", 0.5, 0.5, 0]], "relaxed_in": "r²SCAN", "starting_structure": "a calculated one from the Alexandria database"}, "ground_state": {"method": "r²SCAN", "program": "dft", "energy_above_hull_meV_per_atom": 0, "magnetic_order": "ferromagnetic"}, "notes_on_the_results": {"notes": ["Spin–orbit coupling is added to the collinear state by second variation. In r²SCAN the spin moments within atomic spheres are Ni1 0.39, Ni2 0.38, Ni3 0.37, Ni4 0.38, Al −0.03 μB.", "The spins come out lying in the plane at right angles to c. Along c they cost 0.0010 meV per magnetic atom more, so K = −0.0107 MJ/m³, to within about 0.0334 from the k-points and how they are summed. K is too near its error, so which direction is easier isn't settled.", "In meV per magnetic atom, the energy along a less that along c is made of −0.0006 from spin–orbit coupling in second variation with smearing, −0.0004 from removing the smearing and +0.0000 from the dipolar fields between the atoms (without a sample's shape). Half the change in each element's spin–orbit energy is Ni −0.0005, Ga −0.0001, Al +0.0000. That splits what two elements cause together equally between them, and would add up to the first part if second order were exact. The shares leave out what removing the smearing adds, so they are at best a rough guide to which element causes the anisotropy.", "Orbital moments are means over a site's atoms, projected on orthogonalised (Löwdin) atomic orbitals, in second variation, and positive where parallel to the atom's spin.", "The anisotropy field 2|K|/M would be 0.106 T, but no field, magnetic hardness or energy product is given as a value, since K's sign isn't settled.", "The dipolar part is summed over the spin density of the run without spin–orbit coupling. It leaves out each atom's field on itself, taking an atom to be all the points that lie nearest to it.", "In its projected form, r²SCAN sees the spin density only along the direction that is being tested, so a tilt of the spins away from that direction has no exchange field. Symmetry lets the spins cant when they lie along some of these directions. The projected form leaves out the energy of that canting, which can exceed the whole anisotropy, and reverse its sign.", "The finest k-mesh has 2,304 points. The directions' energies are summed on it by tetrahedra, which have no smearing but converge more slowly with the k-mesh. The density, the spin and orbital moments and the elements' shares have a Gaussian smearing of 0.1 eV. The PAW data and the cutoff, of 528 eV, are the defaults of the DFT code."]}, "run_times": {"this_property": ["r²SCAN single point (12 atoms, 288 k-points, spin-polarised): 23 s on 4 vCPUs (Intel Xeon).", "NumPy and SciPy, dipolar sum over the spin density: 5 s on 4 vCPUs (Intel Xeon).", "r²SCAN single point with force-theorem magnetic anisotropy, continued from the converged state (12 atoms, 288 k-points, 2,304-point k-mesh for the non-self-consistent bands, spin-polarised): 5.2 min on 4 vCPUs (Intel Xeon).", "Together these used 23 vCPU-minutes."]}}